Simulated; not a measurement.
{"formula": "Ca2La2MgTi3O12", "space_group": "P1", "property": "orbital make-up of the electronic states", "method": {"name": "r²SCAN, with Löwdin's projections of the states", "program": "our DFT code", "known_error": "In our tests on 61 crystals, our DFT code and VASP agreed within 0.05 eV on a centre and 1 point on a share nine times in ten, but another choice of orbitals often changes a share by 10 to 60% of itself, and typically moves a centre by 0.1 eV, or by 0.3 for an early metal's d and 0.7 for a metal's p."}, "notes": ["Our DFT code projects the states on free atoms' orbitals, made orthogonal by Löwdin's method, and our own script averages over energy, so counts and shares are approximate.", "A shell's centre is the mean energy of the middle 80% of its filled states, over all its element's atoms, and its marks are the means around their 10% and 90% points. Its count includes its share of the bonds, so a formally empty shell has one too.", "What a shell has below the lowest energy that is counted, as in the 2s bands of N, O and F, is left out, so its count can be short.", "Energies are from the valence-band top, and states are counted down to −12 eV. A shell may have gaps between its marks, so its centre is a mean and needn't be a level. Weight in a distant band can pull a mark far out, and the centre too.", "The shares of the highest filled and the lowest empty state are means over any states that are degenerate with them. Those within 0.3 eV can differ, since a flatter band nearby can outweigh that state.", "The rest of the states lies in shells that aren't named, such as most elements' outer s, or in no orbital, as between the atoms. Most metals' empty p shells aren't projected on, so their neighbours' counts and shares take in part of that weight.", "The empty d shell of Ca is projected on for the shares, and not for the counts.", "The d shells of Ca and La are wide enough to take in part of the neighbours' states, so their weight in the filled states can be too high.", "The f shell of La is empty in the free atom, so its count is mixed in from other states, and its weight in the filled states depends much on the projection.", "The remaining notes are on the crystal's structure and ground state.", "The gap in r²SCAN is typically 20 to 30% too narrow, by our tests."], "caution": "The crystal's structure or ground state is in some doubt; see the notes after the results.", "values": {"filled_shells": {"La 5d": {"electrons_per_atom": 1.2, "centre_eV": -2.56, "lower_mark_eV": -3.9, "upper_mark_eV": -0.9}, "La 4f": {"electrons_per_atom": 0.2, "centre_eV": -1.5, "lower_mark_eV": -3.3, "upper_mark_eV": -0.4}, "Ti 3d": {"electrons_per_atom": 2.0, "centre_eV": -3.04, "lower_mark_eV": -4.1, "upper_mark_eV": -1.4}, "O 2p": {"electrons_per_atom": 5.0, "centre_eV": -1.94, "lower_mark_eV": -3.8, "upper_mark_eV": -0.4}}, "shares_within_0.3_eV_of_the_valence_band_top_percent": {"O 2p": 93, "La 5d": 1, "Ti 3d": 1, "Ca 3d": 1, "La 4f": 1, "the rest": 2}, "shares_within_0.3_eV_of_the_conduction_band_bottom_percent": {"Ti 3d": 90, "O 2p": 6, "La 4f": 1, "La 5d": 1, "Ca 3d": 1, "the rest": 1}, "shares_of_the_highest_filled_state_percent": {"O 2p": 96, "Ca 3d": 1, "La 5d": 1, "the rest": 2}, "shares_of_the_lowest_empty_state_percent": {"Ti 3d": 93, "O 2p": 4, "La 5d": 1, "La 4f": 1, "Ca 3d": 1}}, "structure": {"cell": {"a": 5.471, "b": 5.535, "c": 7.757, "alpha": 89.87, "beta": 89.9, "gamma": 89.79}, "sites": [["Ca", "1a", 0, 0, 0], ["Ca", "1a", 0.496, 0.4152, 0.4827], ["La", "1a", 0.0098, 0.9339, 0.4813], ["La", "1a", 0.5153, 0.4963, 0.0036], ["Mg", "1a", 0.505, 0.9598, 0.2416], ["Ti", "1a", 0.0053, 0.4599, 0.244], ["Ti", "1a", 0.0151, 0.4632, 0.7406], ["Ti", "1a", 0.5139, 0.9675, 0.7452], ["O", "1a", 0.0736, 0.4408, 0.9878], ["O", "1a", 0.2115, 0.1801, 0.2764], ["O", "1a", 0.2186, 0.1783, 0.7038], ["O", "1a", 0.2862, 0.6606, 0.2832], ["O", "1a", 0.2864, 0.6674, 0.6991], ["O", "1a", 0.4233, 0.94, 0.981], ["O", "1a", 0.5734, 0.9784, 0.5029], ["O", "1a", 0.7216, 0.2417, 0.7828], ["O", "1a", 0.7271, 0.2529, 0.2081], ["O", "1a", 0.7921, 0.7446, 0.7837], ["O", "1a", 0.8045, 0.7418, 0.2008], ["O", "1a", 0.9239, 0.4716, 0.4962]], "relaxed_in": "r²SCAN", "starting_structure": "a calculated one from the Materials Project"}, "ground_state": {"method": "r²SCAN", "program": "our DFT code", "energy_above_hull_meV_per_atom": 14, "magnetic_order": "none"}, "notes_on_the_results": {"notes": ["The remaining notes are on the crystal's structure and ground state.", "Learned potentials relaxed some other structures of this formula and put them higher, and DFT didn't calculate them, so one may still be lower."]}, "run_times": {"this_property": ["Our DFT code, r²SCAN single point with density of states, 2 runs (20 atoms, 100 k-points, 700-point k-mesh for the density of states): 2.0 to 2.1 min each on 16 vCPUs (AMD EPYC).", "Of these, the runs added for the analysis of the shells (methods run: r²SCAN) used 33 vCPU-minutes.", "Of these, the runs added for the analysis of the band edges (methods run: r²SCAN) used 34 vCPU-minutes.", "A calculation may also rest on runs that weren't added for it."]}}